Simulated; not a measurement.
{"formula": "Ni4Cu3Zn2", "space_group": "C2/m", "property": "orbital make-up of the electronic states", "method": {"name": "r²SCAN, with Löwdin's projections of the states", "program": "our DFT code", "known_error": "In our tests on 61 crystals, our DFT code and VASP agreed within 0.05 eV on a centre and 1 point on a share nine times in ten, but another choice of orbitals often changes a share by 10 to 60% of itself, and typically moves a centre by 0.1 eV, or by 0.3 for an early metal's d and 0.7 for a metal's p."}, "notes": ["Our DFT code projects the states on free atoms' orbitals, made orthogonal by Löwdin's method, and our own script averages over energy, so counts and shares are approximate.", "A shell's centre is the mean energy of the middle 80% of its filled states, over all its element's atoms, and its marks are the means around their 10% and 90% points. Its count includes its share of the bonds, so a formally empty shell has one too.", "In our tests against measurement (in arXiv:1505.05245 and arXiv:2007.11150), r²SCAN put the d states of Zn and Cd 1.6 to 3.2 eV too high.", "Energies are from the Fermi level, and states are counted down to −12 eV, or −17 for Zn 3d. A shell may have gaps between its marks, so its centre is a mean and needn't be a level. Weight in a distant band can pull a mark far out, and the centre too.", "Densities of states are of both spins, and are converged to about 5%, except beside narrow peaks and in dips. Those at the Fermi level are averaged over about 0.1 eV, so beside a steep edge they take in its tail.", "The rest of the states lies in shells that aren't named, such as most elements' outer s, or in no orbital, as between the atoms. Most metals' empty p shells aren't projected on, so their neighbours' counts and shares take in part of that weight."], "structure": {"cell": {"a": 7.845, "b": 3.602, "c": 7.492, "beta": 107.16}, "sites": [["Ni", "4i", 0.001, 0, 0.3357], ["Ni", "4i", 0.335, 0, 0.1131], ["Cu", "2a", 0, 0, 0], ["Cu", "4i", 0.3361, 0, 0.4447], ["Zn", "4i", 0.3321, 0, 0.7802]], "relaxed_in": "r²SCAN", "starting_structure": "a calculated one from the Alexandria database"}, "values": {"filled_shells": {"Ni 3d": {"electrons_per_atom": 9.0, "centre_eV": -1.56, "lower_mark_eV": -3.5, "upper_mark_eV": -0.5}, "Cu 3d": {"electrons_per_atom": 9.8, "centre_eV": -3.15, "lower_mark_eV": -4.4, "upper_mark_eV": -1.5}, "Zn 3d": {"electrons_per_atom": 10.0, "centre_eV": -7.42, "lower_mark_eV": -7.6, "upper_mark_eV": -6.7}}, "states_at_the_fermi_level_per_eV_per_atom": 0.48, "mean_states_per_eV_per_atom_in_ranges_from_the_fermi_level": {"−1.5 to 0 eV": 1.69, "−0.3 to 0 eV": 0.59, "0 to 0.3 eV": 0.44, "0 to 1.5 eV": 0.35}, "shares_at_the_fermi_level_percent": {"Ni 3d": 67, "Cu 3d": 8, "Zn 3d": 1, "the rest": 24}, "states_at_the_fermi_level_per_eV_per_atom_of_its_element": {"Ni 3d": 0.72, "Cu 3d": 0.11, "Zn 3d": 0.011}}, "ground_state": {"method": "r²SCAN", "program": "our DFT code", "energy_above_hull_meV_per_atom": 34, "magnetic_order": "none"}, "notes_on_the_results": {"notes": ["Within 1.5 eV of the Fermi level the density of states, per eV and atom and averaged over about 0.1 eV, is highest (2.86) at −0.75 eV. It stays above half of that from −2.12 to −0.43 eV, which reaches beyond those 1.5 eV. Within 1.5 eV of the Fermi level it is lowest (0.27) at the upper end of that range."]}, "run_times": {"this_property": ["Our DFT code, r²SCAN single point with density of states (9 atoms, 605 k-points, 3,600-point k-mesh for the density of states): 49 s on 16 vCPUs (AMD EPYC)."]}}